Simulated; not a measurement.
{"material": "P6₃/mmc La(0001) on Im-3m Cr(111)", "family": "joints between two conductors", "design": {"substrate": "Cr", "film": "La", "fit": 1}, "method": "One abrupt interface between two stoichiometric slabs in vacuum, at 0 K, with the film strained to the substrate. Indices are on the axes of each space group's standard setting. Each crystal was relaxed beforehand in r²SCAN+rVV10 in VASP. The learned potential PET-MAD ranked its faces and endings, and with D3 chose the arrangement, and but for magnetic metals and some other magnets set the film's thinning and inner displacements and each slab's far face, which DFT holds as they are. r²SCAN+rVV10 in our DFT code (PAW, 480 eV, dipole correction) relaxed up to 6 Å on each side of the interface, and the same atoms of each slab alone, for up to three pairs of endings. The values are those of the pair with the highest work of separation less the cost of its two cuts, which is the potential's less what the bare slabs gain in DFT.", "check_against_measurements": {"summary": "The works were compared with published values for 30 pairs. The 6 pairs of solid elements, whose values rest on estimated surface energies, were 0.27 J/m² off (root mean square), but the 24 of a metal on a carbide, nitride or boride, mostly measured as liquid drops and then raised by 28% (the median by which the solid metals' calculated surface energies exceed their liquids' measured surface tensions), were 1.3 J/m² too high on average, and their differences hardly beat predicting none (1.15 against 1.26 J/m²). The work functions of 41 faces, nearly all of elements, were 0.31 eV off, and 0.11 eV too low on average. Works between other compounds, and the distance, are unchecked. About a fifth of the library was added after this comparison: most of its magnets, ordered alloys and semimetals, every crystal of over 24 atoms, and those with Pr, Nd or a noble gas.", "properties": {"work of separation": {"bar": "missed, with an error in a change of 1.18 J/m², against a bar of 0.45 and 1.44 for predicting no change", "least_change_taken_as_resolved": "1.45 J/m²"}, "contact potential": {"bar": "missed, with an error in a change of 0.41 eV, against a bar of 0.30 and 0.82 for predicting no change", "least_change_taken_as_resolved": "0.45 eV"}}}, "warnings": ["r²SCAN makes chromium's moments several times too large, and its real order is a spin-density wave, so these values needn't be real chromium's.", "Chromium's calculated lattice constant is 2.3% over the measured one, so the strains aren't real chromium's.", "Nothing tests how far the two crystals would react in time, or whether this interface could be grown. Other faces, endings or oxygen contents can give very different values."], "substrate": {"formula": "Cr", "space_group": "Im-3m", "lattice_lengths_A": [2.951, 2.951, 2.951], "face": "(111)", "cells_in_the_ending": 1, "outer_planes_before_relaxing": "Cr, Cr at 0.9 Å, Cr at 1.7 Å, Cr at 2.6 Å", "space_group_note": "The group is that without the spins. The cell was relaxed in a magnetic order of lower symmetry.", "bare_work_function_eV": 3.76}, "film": {"formula": "La", "space_group": "P6_3/mmc", "lattice_lengths_A": [3.75, 3.75, 11.956], "face": "(0001)", "cells_in_the_ending": 1, "outer_planes_before_relaxing": "La, La at 3.0 Å", "note": "The lattice lengths are the unstrained crystal's, and the bare levels the strained film's.", "bare_work_function_eV": 3.42}, "fit": "4 cells of La(0001) on 3 of Cr(111), with [2-1-10] along [1-21], in 45.2 Å² and 58 atoms; the film is strained by −3.6% and −3.6% in the plane and +5.5% along its normal", "values": {"work_of_separation_J_per_m2": 3.05, "shortest_distance_across_A": 2.69, "contact_potential_eV": -0.35}, "standard_errors": {}, "definitions": {"work_of_separation_J_per_m2": "The energy to part the interface into two relaxed slabs, with the film still strained.", "shortest_distance_across_A": "The shortest distance between an atom of the substrate and one of the film.", "contact_potential_eV": "The film's work function less the substrate's, on the bare faces that join."}, "search": ["the learned potential PET-MAD, with D3's dispersion, relaxed 32 placings, and has a work of separation of 3.31 J/m² for this one", "Cr ends, before relaxing and in one cell of its face, in Cr, Cr at 0.9 Å, Cr at 1.7 Å, Cr at 2.6 Å", "La ends, before relaxing and in one cell of its face, in La, La at 3.0 Å", "the potential has no spin, and was given V in place of Cr", "in the search, magnetic Cr kept its bulk's structure throughout"], "other_endings": [], "bonding": "shortest distance across 2.69 Å (La–Cr, the film's atom first); contacts within 1.17 times their covalent radii and 0.7 Å of both atoms' shortest: La–Cr 37.6 per nm² at 2.69–3.42 Å", "magnetism": ["bulk Cr is antiferromagnetic, with 2.7 µB on Cr, which came lowest from 3 collinear starts in VASP's r²SCAN before it was relaxed, by 293 meV for each magnetic atom; longer and non-collinear orders weren't tried, and the real crystal's may differ", "in our DFT code's spheres, which differ from VASP's, its magnetic atoms nearest the interface have 2.4 to 2.8 µB on Cr, against 3.0 to 3.2 µB on Cr at the bare face; inside the slab they have 2.5 µB on Cr", "Cr's cells are counted as magnetic ones, and its slab's moments needn't cancel", "with spins started as in the bulk, the joined cell has 1.8 µB, and its parts −1.8"], "moments_of_the_structures_atoms_bohr_magnetons": [-3.27, 3.04, -2.55, 2.61, -2.48, 2.51, -2.48, 2.48, -2.49, 2.5, -2.44, 2.64, -2.75, 2.85, -3.27, 3.04, -2.55, 2.61, -2.48, 2.51, -2.48, 2.47, -2.49, 2.5, -2.44, 2.65, -2.75, 2.79, -3.27, 3.04, -2.55, 2.61, -2.48, 2.51, -2.47, 2.48, -2.49, 2.46, -2.45, 2.63, -2.44, 2.85, 0.16, 0.0, 0.01, 0.08, -0.18, 0.03, -0.13, 0.03, 0.08, 0.05, -0.14, 0.08, 0.17, -0.02, 0.09, 0.01], "structure": {"cell_A": [[0.0, 7.228, 0.0], [-6.26, -3.614, 0.0], [0.0, 0.0, 35.84]], "symbols": "Cr Cr Cr Cr Cr Cr Cr Cr Cr Cr Cr Cr Cr Cr Cr Cr Cr Cr Cr Cr Cr Cr Cr Cr Cr Cr Cr Cr Cr Cr Cr Cr Cr Cr Cr Cr Cr Cr Cr Cr Cr Cr La La La La La La La La La La La La La La La La", "substrate_atoms": 42, "positions_from_the_learned_potential_A": [[-2.09, 1.2, 6.94], [-4.17, 0.0, 7.79], [-4.17, 2.41, 8.64], [-2.09, 1.2, 9.49], [-4.17, 0.0, 10.34], [-4.17, 2.41, 11.2], [-2.09, 1.2, 12.05], [-4.17, -0.0, 12.9], [-4.17, 2.41, 13.75], [-2.09, 1.2, 14.6], [-4.17, -0.0, 15.46], [-4.17, 2.41, 16.31], [-2.09, 1.2, 17.16], [-4.17, -0.0, 18.01], [-4.17, 4.82, 6.94], [-0.0, 0.0, 7.79], [-0.0, 2.41, 8.64], [-4.17, -2.41, 9.49], [-0.0, 0.0, 10.34], [-6.26, -1.2, 11.2], [-4.17, -2.41, 12.05], [-0.0, 0.0, 12.9], [-6.26, -1.2, 13.75], [-4.17, 4.82, 14.6], [-0.0, 0.0, 15.46], [-0.0, 2.41, 16.31], [-4.17, 4.82, 17.16], [0.0, 0.0, 18.01], [-6.26, 1.2, 6.94], [-2.09, 3.61, 7.79], [-2.09, 6.02, 8.64], [-0.0, 4.82, 9.49], [-2.09, 3.61, 10.34], [-2.09, 6.02, 11.2], [-0.0, 4.82, 12.05], [-2.09, 3.61, 12.9], [-2.09, 6.02, 13.75], [0.0, 4.82, 14.6], [-2.09, 3.61, 15.46], [-2.09, 6.02, 16.31], [0.0, 4.82, 17.16], [-2.09, 3.61, 18.01], [-1.38, -0.04, 28.9], [-2.41, 5.39, 25.96], [-0.88, 6.42, 23.22], [-2.65, -0.84, 19.86], [-1.38, 3.57, 28.9], [-2.41, 1.78, 25.96], [-1.2, 2.7, 23.08], [-3.56, 2.67, 19.82], [-4.51, -1.85, 28.9], [-5.54, 3.58, 25.96], [-3.95, 4.33, 22.82], [-6.17, -1.86, 19.86], [-4.51, 1.77, 28.9], [-5.54, -0.03, 25.96], [-4.29, 0.6, 23.08], [-0.02, 4.84, 20.37]], "relaxed_positions_A": [[-2.09, 1.2, 6.94], [-4.17, 0.0, 7.79], [-4.17, 2.41, 8.64], [-2.09, 1.2, 9.49], [-4.17, 0.0, 10.34], [-4.17, 2.41, 11.2], [-2.09, 1.2, 12.05], [-4.18, -0.0, 12.89], [-4.17, 2.41, 13.75], [-2.09, 1.2, 14.6], [-4.18, 0.0, 15.44], [-4.15, 2.42, 16.31], [-2.09, 1.2, 17.19], [-4.29, 0.05, 17.93], [-4.17, 4.82, 6.94], [0.0, 0.0, 7.79], [0.0, 2.41, 8.64], [-4.17, -2.41, 9.49], [0.0, 0.0, 10.34], [-6.26, -1.2, 11.2], [-4.17, -2.41, 12.05], [-0.0, -0.0, 12.89], [-6.26, -1.21, 13.75], [-4.17, 4.82, 14.6], [-0.0, -0.01, 15.44], [-0.0, 2.38, 16.31], [-4.18, 4.81, 17.19], [0.0, -0.12, 17.92], [-6.26, 1.2, 6.94], [-2.09, 3.61, 7.79], [-2.09, 6.02, 8.64], [0.0, 4.82, 9.49], [-2.09, 3.61, 10.34], [-2.09, 6.02, 11.2], [0.0, 4.82, 12.05], [-2.08, 3.61, 12.89], [-2.09, 6.02, 13.75], [-0.0, 4.82, 14.6], [-2.08, 3.62, 15.44], [-2.11, 6.03, 16.31], [-0.0, 4.82, 17.18], [-1.98, 3.66, 17.93], [-1.91, 0.71, 29.16], [-2.94, 6.14, 26.22], [-0.85, 6.29, 23.29], [-2.53, -0.96, 19.77], [-1.91, 4.32, 29.16], [-2.94, 2.53, 26.22], [-0.93, 2.57, 23.23], [-3.7, 2.63, 19.78], [-5.04, -1.1, 29.16], [-6.07, 4.33, 26.22], [-3.95, 4.3, 23.08], [-6.25, -1.81, 19.79], [-5.04, 2.52, 29.16], [-6.07, 0.72, 26.22], [-3.95, 0.69, 23.22], [-0.01, 4.79, 20.43]], "largest_force_eV_per_A": 0.076}, "run_times": ["structure search with the learned potential PET-MAD and D3 (58 atoms): 87 s on 16 vCPUs (Intel Xeon).", "r²SCAN+rVV10 relaxation of a slab in our DFT code, 3 runs (42 to 58 atoms): 507 to 3,995 s each on 16 vCPUs (AMD EPYC, Intel Xeon).", "r²SCAN+rVV10 single point of a slab in our DFT code (58 atoms): 831 s on 60 vCPUs (Intel Xeon).", "r²SCAN+rVV10 single point of a slab in our DFT code (42 atoms): 603 s on 16 vCPUs (Intel Xeon).", "r²SCAN+rVV10 relaxation of a slab in our DFT code (16 atoms): 229 s on 16 vCPUs (AMD EPYC).", "r²SCAN+rVV10 single point of a slab in our DFT code (16 atoms): 61 s on 16 vCPUs (AMD EPYC)."]}